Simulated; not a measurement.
{"formula": "LaRh6Ge4", "space_group": "P-6m2", "property": "plasma frequency and Fermi velocity", "method": {"name": "r²SCAN", "program": "The DFT code and BoltzTraP2 26.3.1", "known_error": "In our tests on 28 metals, its plasma frequencies missed the measured ones by 13% in the median and were mostly too high, most of all in the magnets Fe and FeSn, at 1.7 and 2.6 times the measured."}, "notes": ["BoltzTraP2 interpolated the bands from 273 irreducible k-points. The sums over the Fermi surface are at 300 K, without spin–orbit coupling. The plasma frequency is Drude's, unscreened. All electrons are taken to have one mean free path λ, which isn't calculated. Correlations that make electrons heavier are left out."], "values": {"plasma_frequency_eV": 3.15, "rms_fermi_velocity_1e5_m_per_s": 4.18, "resistivity_times_mean_free_path_1e-16_ohm_m2": 22.5, "lowest_plasma_frequency_eV": 2.92, "highest_plasma_frequency_eV": 3.56, "resistivity_times_mean_free_path_along_best_axis_1e-16_ohm_m2": 18.3, "resistivity_times_mean_free_path_along_worst_axis_1e-16_ohm_m2": 25.5}, "structure": {"cell": {"a": 7.175, "c": 3.883}, "sites": [["La", "1a", 0, 0, 0], ["Rh", "3j", 0.5329, 0.4671, 0], ["Rh", "3k", 0.2013, 0.7987, 0.5], ["Ge", "1c", "1/3", "2/3", 0], ["Ge", "3k", 0.7999, 0.2001, 0.5]], "relaxed_in": "r²SCAN", "starting_structure": "a calculated one from the Materials Project"}, "ground_state": {"method": "r²SCAN", "program": "dft", "energy_above_hull_meV_per_atom": 0, "magnetic_order": "none"}, "notes_on_the_results": {"notes": ["The plasma frequency is 2.92 eV in the ab plane and 3.56 along c, with a root mean square of 3.15.", "The resistivity times λ is 25.5 × 10⁻¹⁶ Ω m² in the ab plane and 18.3 along c, with a harmonic mean of 22.5."]}, "run_times": {"this_property": ["r²SCAN single point with band energies (11 atoms, 360 k-points, bands at 56 k-points): 58 s on 4 vCPUs (AMD EPYC).", "r²SCAN single point with band energies, 4 runs (11 atoms, 360 k-points): from 19 s (bands at 108 k-points) to 29 s (bands at 320 k-points) on 16 vCPUs (AMD EPYC), summing to 94 s.", "BoltzTraP2, band interpolation and Boltzmann transport, 3 runs (11 atoms, 6 bands): from 4 s (56 irreducible k-points) to 4 s (273 irreducible k-points) on 4 vCPUs (AMD EPYC), summing to 12 s.", "Together these used 30 vCPU-minutes."]}}